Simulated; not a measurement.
{"formula": "Na4ZnFeO6", "space_group": "C2", "property": "magnetic ground state among collinear orders", "method": {"name": "r²SCAN+U (U = 2.5 eV on Fe)", "program": "dft", "known_error": "On oxides and halides with a U in our tests, it told rightly whether a magnet has a net moment or is an antiferromagnet in 158 of 184, missed measured ordered moments by 0.3 μB on average, and gave an order to 10 of 11 that really have none. Its competing phases and elements may have used any of our builds. Put on one zero, their energies agreed within 0.13 meV per atom in nine of ten, but about one magnetic run in fifty ended in another state."}, "notes": ["The moments are spins alone, and a site's is that within a sphere whose radius is about 0.4 of its atom's shortest bond.", "A label such as O1 counts that element's sites, in the structure's order.", "In our tests on oxides, the gap in r²SCAN with a U missed measured ones by 0.5 eV on average, and was about as often too wide as too narrow."], "caution": "Some of these results are doubtful; see the notes after them.", "structure": {"cell": {"a": 5.383, "b": 9.113, "c": 5.616, "beta": 110.14}, "sites": [["Na", "2a", 0, 0, 0], ["Na", "2a", 0, 0.318, 0], ["Na", "2a", 0, 0.659, 0], ["Na", "2b", 0, 0.1576, 0.5], ["Zn", "2b", 0, 0.8231, 0.5], ["Fe", "2b", 0, 0.4856, 0.5], ["O", "4c", 0.1909, 0.647, 0.7032], ["O", "4c", 0.229, 0.4746, 0.3057], ["O", "4c", 0.2278, 0.3528, 0.7118]], "relaxed_in": "r²SCAN+U (U = 2.5 eV on Fe)", "starting_structure": "a calculated one from the Open Quantum Materials Database"}, "values": {"magnetic_order": "antiferromagnetic", "kind_of_order_is_decided_in_this_method": true, "net_moment_μB_per_formula_unit": 0.0, "site_moments_μB": {"Zn": [0.13, -0.13], "Fe": [2.73, -2.73], "O1": [0.19, -0.19], "O2": [0.16, -0.16, 0.11, -0.11], "O3": [0.1, -0.1, 0.04, -0.04]}, "list_of_orders": [{"order": "spins opposed in none of the Fe–Fe pairs at 5.29 Å, none at 5.40 Å and all at 5.62 Å", "energy_meV_per_magnetic_atom": -0.5}, {"order": "parallel spins", "energy_meV_per_magnetic_atom": 0}, {"order": "the ground state's order (spins opposed in half of the Fe–Fe pairs at 5.29 Å, all at 5.40 Å and none at 5.62 Å)", "energy_meV_per_magnetic_atom": 0.6}, {"order": "spins opposed in half of the Fe–Fe pairs at 5.29 Å, all at 5.40 Å and all at 5.62 Å", "energy_meV_per_magnetic_atom": 1.8}, {"order": "spins opposed in all of the Fe–Fe pairs at 5.29 Å, none at 5.40 Å and all at 5.62 Å", "energy_meV_per_magnetic_atom": 6.7}]}, "ground_state": {"method": "r²SCAN+U", "program": "dft", "energy_above_hull_meV_per_atom": 52}, "notes_on_the_results": {"notes": ["By their coarse meshes of k-points, the list's energies can be several meV off.", "Spins are opposed in half of the Fe–Fe pairs at 5.29 Å and in all at 5.38 Å. The spins form alternating (110) layers, 4.4 Å apart.", "This is the lowest state found from 12 collinear starts. The list's distances and energies, per Fe, are from rougher runs with fewer k-points, on the structure relaxed from parallel spins. With the two compared states relaxed and with the full k-points, this state lies 5.4 meV per Fe below parallel spins. The order that is lowest in the list has no final run to set against this one, so the pattern of the opposed spins is in doubt. The list leaves out further states, from +2.7 up.", "In its magnetic order, a distortion strains the crystal by up to 0.4% and shifts atoms by up to 0.02 Å, which is averaged out in the structure that is given. Before that averaging, Fe has 6 O at 1.83 to 1.95 Å.", "The electrons with a U may settle in several states, and this is the lowest that a search found in this cell."]}}